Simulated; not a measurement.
{"formula": "SrMg4Ag2", "space_group": "P4_2/mnm", "property": "surface energy and work function", "of": {"face": "(1 0 0)", "termination": "half a plane of Sr, with Mg at 0.77 Å beneath it as cut"}, "method": {"name": "r²SCAN on a slab", "program": "dft", "known_error": "In our r²SCAN tests, work functions were 0.2 eV too low on average and up to 0.7 (37 faces of 16 crystals), and five elements' mean surface energies within 21% of measurement; compounds' are untested."}, "notes": ["The surface stress is rough: in our test on one face of a metal, it went from 0.8 to 1.9 N/m with the mesh and the thickness.", "The cut leaves half of one plane on each side, and a face that ends in a whole plane can have very different values.", "The cut breaks 15.3 Mg–Mg (3.09 to 3.17 Å), 15.3 Sr–Mg (3.74 to 3.79 Å), 7.7 Sr–Ag (3.36 to 3.52 Å) and 5.1 Mg–Ag (2.85 Å) bonds per nm², for the two new faces together.", "The slab is bare and stoichiometric. A learned potential (PET-OMat) chose its cut and starting positions, from which r²SCAN relaxed it. A reconstruction may have been missed, and no other thickness was tried."], "structure": {"cell": {"a": 8.518, "c": 4.593}, "sites": [["Sr", "2a", 0, 0, 0], ["Mg", "8i", 0.1571, 0.5901, 0], ["Ag", "4f", 0.2786, 0.2786, 0]], "relaxed_in": "r²SCAN", "starting_structure": "a calculated one from the Alexandria database", "slab": {"atoms": 56, "thickness_A": 17.0, "surface_cell": {"a": 4.59, "b": 17.04, "gamma": 90.0}}}, "values": {"surface_energy_J_per_m2": 0.81, "work_function_eV": 2.98, "tensile_surface_stress_averaged_over_directions_N_per_m": 0.2, "outer_atoms_move_out_from_slab_middle_A": {"Sr": -0.27}}, "ground_state": {"method": "r²SCAN", "program": "dft", "energy_above_hull_meV_per_atom": 0, "magnetic_order": "none"}, "notes_on_the_results": {"notes": ["Another cut of this face gives 0.81 J/m², as the mean of its two sides."]}, "run_times": {"this_property": ["The learned potential PET-OMat, first guess at the structure, which DFT may not use (14 atoms): 8 s on 4 vCPUs (Intel Xeon).", "The learned potential PET-OMat, screening and relaxations of candidate slabs, 4 runs: from 54 s (at most 112 atoms, 1 face) to 5.3 min (at most 112 atoms, 11 faces) on 16 vCPUs (AMD EPYC), summing to 9.2 min.", "r²SCAN relaxation in a fixed cell, 6 runs (cell with vacuum, 4 steps): from 21 s (28 atoms, 24 k-points) to 1.9 min (56 atoms, 16 k-points) on 16 vCPUs, summing to 6.7 min.", "r²SCAN single point, 11 runs: from 20 s (14 atoms, 672 k-points) to 90 s (56 atoms, 36 k-points, cell with vacuum) on 16 vCPUs, summing to 9.5 min.", "Together these used 6.8 vCPU-hours.", "These runs were for 6 cuts of its faces together."]}}